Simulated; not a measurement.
{"material": "amorphous Ge₅Te₈₈Se₇", "nominal_atomic_percent": {"Ge": 5.0, "Se": 7.0, "Te": 88.0}, "how_its_cells_were_made": "A learned potential (a NEP) cooled 6 melts of about 100 atoms (starting temperature 1200 K) at 0.7 K/ps, under 0.3 GPa, and another, PET-MAD, annealed them. VASP, in r²SCAN+rVV10 without spin, then relaxed each glass's atoms and volume at 0 K. The melts were cooled under a load, which was chosen to bring six trial glasses near their measured densities. So fast a quench leaves more disorder than a real glass has, and the composition may really crystallise or unmix.", "cell": "Number 5 of 6. One cell's values scatter about the glass's.", "atoms_in_the_cell": {"Ge": 5, "Se": 7, "Te": 88}, "structure": {"method": "A learned potential's quench, last relaxed in r²SCAN+rVV10 by our DFT code.", "cubic_cell_side_angstrom": 15.332, "positions_angstrom": {"Ge": [[14.83, 10.54, 4.53], [0.66, 12.71, 5.0], [6.59, 12.59, 8.86], [0.18, 12.52, 8.64], [14.17, 5.34, 4.9]], "Se": [[5.03, 11.5, 10.29], [12.62, 6.53, 3.61], [11.02, 0.22, 5.07], [1.94, 12.47, 7.02], [14.56, 10.37, 2.18], [11.04, 2.13, 0.23], [7.79, 14.1, 10.27]], "Te": [[8.77, 1.61, 12.4], [1.41, 12.22, 10.93], [9.96, 7.21, 4.13], [14.75, 6.67, 7.11], [12.54, 1.42, 11.91], [12.88, 6.84, 13.44], [7.74, 2.41, 1.71], [4.93, 11.35, 5.66], [11.18, 12.99, 3.02], [14.75, 1.48, 14.66], [7.59, 1.89, 4.47], [4.83, 2.95, 6.87], [9.1, 10.26, 11.05], [3.11, 12.56, 14.38], [14.45, 5.69, 0.3], [8.21, 14.93, 1.88], [3.71, 9.86, 14.84], [7.99, 7.59, 10.67], [7.16, 8.08, 3.55], [14.13, 2.3, 2.96], [5.12, 3.4, 11.96], [3.76, 9.41, 2.23], [13.81, 12.84, 2.12], [2.06, 14.96, 11.65], [12.5, 10.59, 5.72], [5.4, 13.88, 6.91], [7.69, 3.42, 8.4], [12.09, 15.23, 0.69], [0.59, 13.87, 14.38], [6.03, 5.17, 9.85], [2.15, 0.71, 9.05], [6.29, 7.76, 14.55], [10.39, 2.26, 10.23], [3.17, 5.57, 13.42], [1.45, 7.77, 2.57], [14.37, 10.22, 8.12], [13.09, 14.16, 11.28], [8.8, 14.47, 5.86], [6.83, 7.44, 7.37], [11.88, 11.22, 14.15], [6.93, 5.26, 2.75], [4.95, 0.98, 8.98], [10.1, 2.72, 5.32], [11.86, 4.01, 1.87], [13.92, 14.6, 8.5], [13.41, 3.04, 5.91], [8.21, 8.73, 0.95], [1.98, 6.89, 9.37], [14.85, 6.69, 11.33], [10.41, 6.43, 9.92], [14.33, 9.91, 14.14], [4.47, 1.84, 3.16], [14.89, 3.22, 10.68], [9.98, 5.53, 0.13], [2.43, 13.03, 2.97], [10.92, 8.24, 7.89], [15.24, 9.53, 11.58], [5.81, 14.13, 11.93], [6.9, 12.41, 13.85], [4.12, 7.79, 11.07], [2.04, 2.91, 6.35], [4.49, 7.4, 5.67], [1.2, 8.72, 5.33], [7.42, 11.04, 4.46], [1.16, 15.12, 1.55], [6.65, 11.6, 1.83], [0.54, 4.48, 2.98], [3.35, 2.75, 0.73], [14.71, 14.9, 5.45], [4.56, 9.42, 8.74], [10.15, 12.94, 7.86], [13.18, 4.66, 8.36], [4.46, 1.1, 14.22], [1.33, 7.25, 14.88], [2.11, 4.12, 9.6], [2.12, 0.72, 4.57], [9.08, 13.81, 14.65], [10.02, 9.27, 13.54], [1.24, 2.42, 12.84], [10.73, 10.21, 3.38], [4.54, 4.93, 4.4], [7.43, 3.75, 13.49], [8.73, 5.5, 6.38], [11.08, 4.73, 13.06], [5.52, 14.18, 2.35], [11.82, 10.18, 9.7], [8.31, 10.88, 7.87], [5.02, 5.4, 0.36]]}}, "density": {"method": "The volume that VASP's r²SCAN+rVV10 gave after the learned potential's quench.", "known_error": "It was about 4% under the measured density in 32 chalcogenide glasses and films.", "g_per_cm3": 5.59}, "thermal_conductivity": {"method": "Calculated by the harmonic theory of Allen and Feldman, in r²SCAN+rVV10 without spin, by our plane-wave PAW DFT code. That relaxed the cell's atoms again at its volume, to 0.003 eV/Å, and found its force constants by perturbation theory, at 300 eV and Γ. They were interpolated to 4×4×4 wavevectors. The long-ranged forces of the Born charges are left out in this cell, where the filled and empty levels at that k-point, which may be a defect's, lie within 0.5 eV, and the levels there are smeared by 0.05 eV. A mode's diffusivity sums its couplings to the others by the heat flux, and we gave that sum's delta function a Gaussian's standard deviation of 0.26 meV, which is four spacings of the lower half of the modes. The modes have Bose–Einstein statistics, and the structure is frozen at every temperature. Anharmonicity, the long free paths of sound waves, any electrons' heat and a film's interfaces are left out.", "known_error": "It usually reads low, and it failed its check on changes. For about 35 chalcogenide glasses and films at room temperature, it gave a median of about 0.75 of the measured value, and 0.6 to 1.15 for eight in ten. Most bulk selenides read about 0.7, as did Ge₂Sb₂Te₅, the best-measured film, while one laboratory's films and two Te-rich glasses mostly read high. It followed the changes among bulk Ge–Ga–Se glasses, but among like tellurides it did worse than assuming none. Other temperatures are unchecked, and many such glasses soften or crystallise below 600 K.", "at_300_k_w_per_m_k": 0.142, "along_x_y_and_z_at_300_k_w_per_m_k": [0.128, 0.15, 0.147], "by_temperature_w_per_m_k": {"100 K": 0.134, "150 K": 0.139, "200 K": 0.14, "250 K": 0.141, "300 K": 0.142, "400 K": 0.142, "500 K": 0.142, "600 K": 0.142}}, "run_times": ["r²SCAN+rVV10 relaxation, perturbation theory and Allen–Feldman sums in our DFT code (100 atoms): 3,383 s on 16 vCPUs (AMD EPYC)."]}